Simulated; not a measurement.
{"formula": "BaNi2Si2", "space_group": "P4/nmm", "property": "Bader charges", "method": {"name": "r²SCAN, with Bader's analysis of the density", "program": "our DFT code", "known_error": "In our tests on over 100 crystals, our DFT code's and VASP's mean charges of an element differed by 0.01 e in the median, and by about 0.3 e at most, in perchlorates, where our DFT code's match a calculation with all the electrons."}, "notes": ["Sites are numbered by element in the order of the structure's list, and are given only where an element's atoms differ by 0.05 e or more.", "A Bader charge is not an oxidation state: in a salt it's usually smaller, and in an alloy it also counts how the atoms share the space.", "Our own script averages the atoms' charges, and gives any maximum of the density on a bond between two like atoms of a non-metal or metalloid to those atoms.", "Electrons between the atoms, as in an electride, count as an atom's unless the density has a maximum there."], "caution": "The crystal's structure or ground state is in some doubt; see the notes after the results.", "values": {"mean_charges_e": {"Ba": 1.26, "Ni": -0.74, "Si": 0.11}, "charges_of_unlike_sites_e": {"Ni1": -0.56, "Ni2": -0.91, "Si1": 0.31, "Si2": -0.09}, "mean_basin_volumes_Å3": {"Ba": 25.9, "Ni": 17.1, "Si": 17.9}}, "structure": {"origin_choice": 2, "cell": {"a": 4.059, "c": 11.651}, "sites": [["Ba", "2c", 0.25, 0.25, 0.2522], ["Ni", "2a", 0.75, 0.25, 0], ["Ni", "2c", 0.25, 0.25, 0.5889], ["Si", "2b", 0.75, 0.25, 0.5], ["Si", "2c", 0.25, 0.25, 0.9132]], "relaxed_in": "r²SCAN", "starting_structure": "a guess, made by putting other elements into a known structure and scaling its cell"}, "ground_state": {"method": "r²SCAN", "program": "our DFT code", "energy_above_hull_meV_per_atom": 144, "magnetic_order": "none"}, "notes_on_the_results": {"notes": ["The remaining notes are on the crystal's structure and ground state.", "The crystal's relaxation moved far from the starting structure.", "The crystal lies 144 meV per atom above another structure of this formula, a measured one (COD 7221340) in space group Cmcm."]}, "run_times": {"this_property": ["Our DFT code, r²SCAN single point with Bader charges (10 atoms, 432 k-points): 39 s on 4 vCPUs (Intel Xeon)."]}}